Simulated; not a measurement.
{"formula": "Ni3PdGa3Al", "space_group": "R3", "property": "relaxed structure and formation energy", "method": {"name": "r²SCAN", "program": "dft", "known_error": "On alloys and other crystals with few anions or none in our tests, it missed measured formation enthalpies by 0.05 eV per atom and volumes by 1.5% on average. Its competing phases and elements may have used any of our builds. Put on one zero, their energies agreed within 0.13 meV per atom in nine of ten, but about one magnetic run in fifty ended in another state."}, "notes": ["A learned potential took the relaxation's first steps, and DFT finished it. No distortion of lower symmetry was looked for, except any that an order of spins or orbitals brings, so the crystal may be unstable against one.", "The hull is built from a list of measured and predicted phases of these elements, in the same method. Most of those were relaxed by a learned potential and then loosely by DFT, which in a few left the potential's cell as it was.", "In our tests the cohesive energies of 22 transition metals missed by 0.4 eV per atom on average, and a compound carries its elements' errors in proportion.", "The states at the Fermi level are averaged over about 0.1 eV.", "Our list of phases has no other structure of this formula, so none was compared."], "values": {"formation_energy_eV_per_atom": -0.493, "energy_above_hull_meV_per_atom": 41, "cohesive_energy_eV_per_atom": 4.26, "band_gap_eV": 0.0, "states_at_fermi_level_per_eV_per_atom": 0.3, "unenhanced_sommerfeld_coefficient_mJ_per_K2_per_mol_of_atoms": 0.7, "density_g_per_cm3": 8.39, "volume_Å3_per_atom": 12.83, "magnetic_order": "none", "dimensions_of_bonding": 3, "is_polar": true, "nearest_neighbours_Å": {"Ni–Ga": 2.4, "Ni–Al": 2.44, "Pd–Ga": 2.48}, "neighbours": {"Ni": "5 Ga at 2.40 to 2.58 Å, 2 Al at 2.44 and 2.59 Å, 4 Ni (2 at 2.85 and 2 at 2.91 Å) and 2 Pd at 2.87 and 2.88 Å", "Pd": "6 Ga (3 at 2.48 and 3 at 2.63 Å), 1 Al at 2.48 Å and 6 Ni (3 at 2.87 and 3 at 2.88 Å)", "Ga": "5 Ni at 2.40 to 2.58 Å, 2 Pd at 2.48 and 2.63 Å, 2 Al at 2.83 and 2.98 Å and 4 Ga (2 at 2.86 and 2 at 2.91 Å)", "Al": "6 Ni (3 at 2.44 and 3 at 2.59 Å), 1 Pd at 2.48 Å and 6 Ga (3 at 2.83 and 3 at 2.98 Å)"}, "lowest_mixture_of_other_formulas": [{"formula": "NiGa", "space_group": "P6/mmm", "share_of_atoms": 0.5, "formation_energy_eV_per_atom": -0.402, "structure_is_by_analogy": true}, {"formula": "NiAl", "space_group": "Pm-3m", "share_of_atoms": 0.25, "formation_energy_eV_per_atom": -0.676, "structure_is_from": "the Materials Project"}, {"formula": "PdGa", "space_group": "P2_13", "share_of_atoms": 0.25, "formation_energy_eV_per_atom": -0.656, "structure_is_from": "the Materials Project"}], "energy_above_that_mixture_meV_per_atom": 41}, "structure": {"cell": {"a": 6.59, "c": 8.19}, "sites": [["Ni", "9b", 0.0249, 0.764, 0], ["Pd", "3a", 0, 0, 0.5225], ["Ga", "9b", 0.101, 0.401, 0.4394], ["Al", "3a", 0, 0, 0.2196]], "relaxed_in": "r²SCAN", "before_relaxation": {"source": "a calculated one, made by putting other elements into a structure from the Materials Project or the Crystallography Open Database and relaxing it with the learned potential PET-OMat", "space_group": "R3", "cell": {"a": 6.67, "c": 8.268}, "sites": [["Ni", "9b", 0.0256, 0.7643, 0], ["Pd", "3a", 0, 0, 0.5224], ["Ga", "9b", 0.1008, 0.4007, 0.439], ["Al", "3a", 0, 0, 0.22]]}}, "notes_on_the_results": {"notes": ["The formation energy is relative to ferromagnetic fcc Ni, fcc Pd (ferromagnetic in r²SCAN, unlike the real metal; the moments lower that metal by about 10 meV per Pd atom), α-Ga and fcc Al.", "The NiGa in the mixture lies 41 meV per atom below a measured form, which is in space group Pm-3m (COD 1523760).", "No lower state came from starting with parallel spins.", "Its electrons could fill whole bands, but these overlap the next by at least 1.03 eV."]}, "run_times": {"relaxation_and_ground_state": ["The learned potential PET-OMat, first guess at the structure, which DFT may not use (8 atoms): 14 s on 4 vCPUs (AMD EPYC).", "r²SCAN single point, 5 runs (8 atoms): from 11 s (108 k-points, spin-polarised) to 27 s (864 k-points) on 4 vCPUs (AMD EPYC), summing to 86 s.", "r²SCAN relaxation (8 atoms, 432 k-points, 6 steps): 11 s on 16 vCPUs (AMD EPYC).", "r²SCAN single point with band energies (8 atoms, 432 k-points, bands at 342 k-points): 16 s on 16 vCPUs (AMD EPYC).", "Together these used 14 vCPU-minutes."]}}